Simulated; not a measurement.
{"formula": "Sr2Cu3O4Cl2", "space_group": "I4/mmm", "property": "refractive index and optical absorption", "method": {"name": "r²SCAN by independent particles, moved to HSE06's gap, without excitons, local fields, phonons or spin–orbit coupling", "program": "dft", "known_error": "We have no test on magnets, and in our tests on 54 other crystals with direct gaps over 1.2 eV, it missed the refractive index measured below the gap by 3% on average."}, "notes": ["The onsets share the error of HSE06's gap. In our tests on nine magnetic oxides of copper, HSE06's gap was always wider than the measured one, by 1.4 eV on average.", "Coordinates of k are in the reciprocal axes of the conventional cell.", "The remaining notes are on the crystal's structure and ground state.", "r²SCAN can choose the wrong magnetic order, or give one to a crystal that really has none."], "caution": "Some of these results are doubtful; see the notes after them.", "structure": {"cell": {"a": 5.442, "c": 12.76}, "sites": [["Sr", "4e", 0, 0, 0.3622], ["Cu", "2a", 0, 0, 0], ["Cu", "4c", 0, 0.5, 0], ["O", "8h", 0.2515, 0.2515, 0], ["Cl", "4d", 0, 0.5, 0.25]], "relaxed_in": "r²SCAN", "starting_structure": "a measured one from the Crystallography Open Database"}, "values": {"refractive_index_at_long_wavelengths": 1.97, "electronic_permittivity": 3.88, "refractive_index_at_589_nm": 2.07, "refractive_index_at_589_nm_by_polarisation": {"across c": 2.21, "along c": 1.73}, "birefringence_at_long_wavelengths": 0.372, "birefringence_at_589_nm": 0.484, "abbe_number": null, "onset_of_direct_absorption_at_1_per_μm_eV": 3.59, "onset_above_band_gap_eV": 1.12, "onset_of_direct_absorption_at_10_per_μm_eV": 3.59, "direct_absorption_at_589_nm_per_μm": 0, "efficiency_of_an_ideal_solar_cell_0.5_μm_thick_by_direct_absorption_percent": 0.6}, "ground_state": {"method": "r²SCAN", "program": "dft", "energy_above_hull_meV_per_atom": 23, "magnetic_order": "ferrimagnetic", "kind_of_order_is_decided_in_this_method": false}, "notes_on_the_results": {"notes": ["Every transition is moved up by 2.34 eV, which makes the least direct gap 3.59 eV, as in HSE06. The band gap in HSE06 is 2.47 eV, and without phonons nothing is absorbed between the two.", "The transition across r²SCAN's least direct gap, at the zone-boundary point k = (0.5, 0, 0.5), is allowed: its Kane energy 2|p|²/m is 1.12 eV, as a mean over polarisations (1.7 across c and 0.00 along c).", "Some polarisation reaches 1 per μm at 3.59 eV, and at 3.84 eV all of them do, a spread of 0.25 eV. By axis, it is first reached at 3.59 eV across c and 3.84 eV along c.", "Up to 11 eV, the mean ε₂, smoothed, has peaks of 8.9 at 3.9 eV and 1.5 at 7.2 eV.", "The mean index rises by 0.0910 from 656 to 486 nm, for an Abbe number of 11.7, which doesn't count, since with phonons the crystal would absorb some of that light across its indirect gap.", "Sunlight (AM1.5G) offers 6.6 mA/cm² above the band gap of 2.47 eV, of which a film 500 nm thick on a mirror, with no reflection at its front, absorbs 0.3 by direct transitions. With only the radiative loss of a perfect absorber with that gap, a film's efficiency would be 0.6%. With so indirect a gap a real film also absorbs with a phonon's help, as silicon does, and could be far more efficient. That is as uncertain as the absorption near the edge.", "The shift exceeds the gap that it corrects, so the strength of the absorption near the edge is uncertain. Where that absorption is strong, the index is uncertain too, even at long wavelengths. In a magnet one shift for all transitions is crude, and those within an ion's own shell, which colour many such crystals, are missing.", "The order of its spins splits polarisations that the given structure makes alike, so the spread of the onsets is unsure, and the birefringence may owe something to that order.", "The remaining notes are on the crystal's structure and ground state.", "The magnetic order is undecided, since the lowest states are too close to rank with confidence.", "Without a U, the gap in r²SCAN of a compound with moments on an open d shell can be several times too narrow."]}, "run_times": {"this_property": ["HSE06 single point with band energies (11 atoms, 48 k-points, bands at 2 k-points, spin-polarised): 41 s on 16 vCPUs (AMD EPYC).", "r²SCAN single point with independent-particle optics, 2 runs (11 atoms, 200 k-points, spin-polarised): 77 s (1 k-point for the optics, 26 empty bands) and 13 min (49 empty bands) on 4 vCPUs (AMD EPYC).", "Together these used 68 vCPU-minutes."]}}